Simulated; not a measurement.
{"series": "Ru(CH3C(O)CHC(CH2)O)(acac)2* (acac is acetylacetonate, C5H7O2), on the clean faces of conductors", "what_changes": "the face", "about": "These values are gathered from the members' own records, and the series may have further members that aren't given here. A pair of members is compared in the methods that have both. The methods disagree on it if two put it in opposite orders, each by more than any stated margin, and it's otherwise too close to tell if one is within that margin. Signs are counted likewise. A percentage is null where the mean size is within the margin. Agreement between methods doesn't show that they're right.", "quantities": [{"quantity": "the energy of Ru(solid) + 15 CH4(g) + 6 H2O(g) → Ru(CH3C(O)CHC(CH2)O)(acac)2* + 26 H2(g), in eV", "methods_and_checks": ["Plane-wave PAW DFT. rev-vdW-DF2 made the structures and vibrations, from starts that learned potentials proposed, and r²SCAN+rVV10, optB88-vdW and RPBE are single points on those structures. optB88-vdW is close kin to rev-vdW-DF2, so their agreement shows little, and RPBE has no dispersion, so it binds large fragments too weakly. A star marks what is adsorbed. Each fragment is alone in its cell on a clean face, where a film that grows is crowded and rough. Energies are electronic, with no zero-point energy unless they say so. Against 9 binding energies of H, O and small molecules on Ru, Rh and Ir, derived from measurements, the mean absolute error was 0.33 eV (29% of the mean size) in rev-vdW-DF2, 0.49 (43%) in r²SCAN+rVV10, 0.33 (29%) in optB88-vdW and 0.29 (25%) in RPBE. In rev-vdW-DF2, all of them were too strong. RPBE's error is mostly that of NH₃ and two alkanes, which it binds too weakly or not at all. In rev-vdW-DF2, 7 differences between them of over 0.2 eV (0.61 on average) were 25% off, and 100% had the right sign. So rev-vdW-DF2 missed our pass mark (0.2 eV and 25%, with differences under 50% off and 85% right in sign). Trends between faces are barely tested. No measured case had a halogen, a precursor or a large ligand, or was on Mo or a compound. In all 26 whole reactions that were checked against tabulated enthalpies (of metal halides, carbonyls and RuO₄), all four methods put the way from the gaseous precursor to the film too far uphill, by a mean 1.6 to 1.9 eV a molecule (47% to 57% of the mean size). Their spread doesn't show this error, and how it's shared among the steps is unknown."], "members": [{"member": "Ru(0001)", "rev-vdW-DF2": 12.62, "r²SCAN+rVV10": 13.51, "optB88-vdW": 12.24, "RPBE": 21.06}, {"member": "Ru(10-11)", "rev-vdW-DF2": 11.51, "r²SCAN+rVV10": 12.51, "optB88-vdW": 11.04, "RPBE": 19.09}, {"member": "Ru(10-15)", "rev-vdW-DF2": 11.29, "r²SCAN+rVV10": 12.36, "optB88-vdW": 10.71, "RPBE": 18.87}, {"member": "RuAl(110)", "rev-vdW-DF2": 13.11, "r²SCAN+rVV10": 14.5, "optB88-vdW": 12.66, "RPBE": 20.93}], "agreement": {"margin": 0.05, "all methods but RPBE": {"on_each_member's_sign": {"agree": 4, "disagree": 0}, "on_each_pair's_order": {"agree": 6, "disagree": 0}}, "all methods": {"on_each_member's_sign": {"agree": 4, "disagree": 0}, "on_each_pair's_order": {"agree": 5, "disagree": 1}}, "r²SCAN+rVV10 against rev-vdW-DF2": {"on_each_member's_sign": {"agree": 4, "disagree": 0}, "on_each_pair's_order": {"agree": 6, "disagree": 0}, "mean_difference": 1.09, "mean_absolute_difference_as_percent_of_the_mean_size": 9.0, "mean_absolute_difference_in_changes_between_members_as_percent_of_their_mean_size": 23.9}, "optB88-vdW against rev-vdW-DF2": {"on_each_member's_sign": {"agree": 4, "disagree": 0}, "on_each_pair's_order": {"agree": 6, "disagree": 0}, "mean_difference": -0.47, "mean_absolute_difference_as_percent_of_the_mean_size": 3.9, "mean_absolute_difference_in_changes_between_members_as_percent_of_their_mean_size": 9.4}, "RPBE against rev-vdW-DF2": {"on_each_member's_sign": {"agree": 4, "disagree": 0}, "on_each_pair's_order": {"agree": 5, "disagree": 1}, "mean_difference": 7.86, "mean_absolute_difference_as_percent_of_the_mean_size": 64.7, "mean_absolute_difference_in_changes_between_members_as_percent_of_their_mean_size": 42.9}}}]}